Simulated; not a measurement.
{"formula": "YAu3", "space_group": "Pmmn", "property": "relaxed structure and ground state", "method": {"name": "optB86b-vdW", "program": "VASP 6.6.1", "in_general": "The crystal is relaxed with density functional theory in VASP, a plane-wave PAW code, using optB86b-vdW, a nonlocal van der Waals functional, with spin. DFT starts from a learned potential's guess (PET-MAD or PET-OMat) where that lies near the starting structure, and from the starting structure too where the guess goes far. A few collinear magnetic orders are tried wherever a moment survives, and the relaxation keeps the starting symmetry unless such an order lowers it. All this is at 0 K, for perfectly ordered crystals, without zero-point energy, spin–orbit coupling or a Hubbard U. VASP gives the energies, forces and stresses, and our own optimiser moves the atoms and the cell, with the stress corrected for the finite cutoff."}, "values": {"volume_Å3_per_atom": 19.68, "density_g_per_cm3": 14.34, "formation_energy_eV_per_atom": -0.76, "band_gap_eV": 0.0, "magnetic_order": "none"}, "structure": {"origin_choice": 2, "cell": {"a": 5.006, "b": 6.151, "c": 5.111}, "sites": [["Y", "2a", 0.25, 0.25, 0.1598], ["Au", "2b", 0.25, 0.75, 0.1691], ["Au", "4e", 0.25, 0.5064, 0.6637]], "relaxed_in": "optB86b-vdW", "starting_structure": "a calculated one from the Materials Project", "before_relaxation": {"space_group": "Pmmn", "origin_choice": 2, "cell": {"a": 5, "b": 6.228, "c": 5.103}, "sites": [["Y", "2a", 0.25, 0.25, 0.1555], ["Au", "2b", 0.25, 0.75, 0.1691], ["Au", "4e", 0.25, 0.5077, 0.6614]]}}, "notes_on_the_results": {"notes": ["Relaxed YAu₃: space group Pmmn, 8 atoms in the primitive cell, 19.68 Å³ per atom, 14.34 g/cm³", "Neighbours: Y has 12 Au at 2.99 to 3.08 Å [anticuboctahedron]. Au1 has 8 Au (2 at 2.94, 2 at 2.99 and 4 at 3.08 Å) and 4 Y (2 at 3.02 and 2 at 3.08 Å) [anticuboctahedron]. Au2 has 8 Au at 2.94 to 3.15 Å and 4 Y (1 at 2.99, 1 at 3.02 and 2 at 3.05 Å) [anticuboctahedron].", "Formation energy: −0.760 eV per atom, from hcp Y (space group P6_3/mmc) and fcc Au (space group Fm-3m).", "Magnetism: no moments. No lower state came from starting with parallel spins.", "Band gap (optB86b-vdW): none, so it is a metal. The density of states at the Fermi level, averaged over about 0.1 eV, is 0.35 per eV per atom."]}, "run_times": {"this_calculation": ["VASP, optB86b-vdW single point, 4 runs (8 atoms): from 66 s (150 k-points, light settings) to 8.7 min (300 k-points) on 16 vCPUs, summing to 14 min.", "The learned potential PET-OMat, finite-difference Hessian to precondition DFT's relaxation, 2 runs (8 atoms): 9 s each on 4 vCPUs (AMD EPYC).", "VASP, optB86b-vdW relaxation, 2 runs (8 atoms): 13 min (120 k-points, 12 steps) and 15 min (300 k-points, 7 steps) on 16 vCPUs (Intel Xeon).", "VASP, optB86b-vdW single point with band energies (8 atoms, 300 k-points, bands at 148 k-points): 9.1 min on 16 vCPUs (AMD EPYC).", "Together these used 13 vCPU-hours."]}}